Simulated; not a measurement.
{"material": "amorphous SiO₂/largely crystalline HfO₂ with an oxide layer of 50% Sr and 50% Zr", "family": "dipole layers between amorphous silica and largely crystalline hafnia", "design": {"dopant": "Zr", "codopant": "Sr", "share": 50}, "added_cations_1e14_per_cm2": {"Sr": 3.63, "Zr": 3.63}, "method": "Learned potentials made this structure. NEP89 quenched the two films, and PET-MAD relaxed them, and then, with every mass set to 25 u, melted the middle of the stack at 5000 K, held it at 3200 K for 4.5 ps, cooled it to 1400 K in 9 ps and then to 100 K, and relaxed it. r²SCAN at 500 eV (PAW, Γ point, dipole correction) then relaxed it for up to 12 steps, towards 0.12 eV/Å. Atoms tagged 0 stayed where the potentials put them, and those tagged 2 moved as one body. The undoped stacks' and crystalline oxides' values were calculated beforehand in the DFT code, with the same PAW files. A threshold shift is the vacuum step of a blank, which is the same stack with a layer of HfO₂, less this stack's.", "check_against_measurements": "This method missed its check: for six elements, differences between mean shifts were 0.32 V off, where 0.25 was allowed and predicting no change gives 0.44. That supports a large change's direction, and not its size. The other quantities are unchecked. Measured with Sr alone, in other stacks: the most negative of five caps of unknown dose (Kirsch et al., Applied Physics Letters, 2008), whose shifts were 0.25 to 0.6 V in size (Sivasubramani et al., VLSI Symposium 2007). No measured shift was compared for Zr.", "limits": "There is no silicon channel, gate metal or fixed charge, and the layer was put at the interface by hand. The potentials have no explicit long-range electrostatics. PET-MAD's energies favour large dipoles more than r²SCAN's do, so it probably exaggerates differences between layers. The slab's free faces can set its gap. The melt's height is fixed by an assumed volume for each oxide, which the added thickness mostly repeats.", "note": "This is one small glass. Its step scatters from glass to glass by 0.6 to 1.2 V, depending on the layer, so only the mean of many is a prediction. A state's shares are as the DFT code divides it among the atoms, and another division would give other shares.", "zero_of_the_shifts": "The blank only adds HfO₂ to HfO₂, which should shift nothing, yet its vacuum step lies 0.26 ± 0.05 V from that of the stack with no layer, for an unknown cause. So the zero of these shifts is unsure by about that much, and those from the blank were mostly more negative than the measured ones.", "threshold_shift_of_all_cells_V": {"mean": -0.602, "standard_error": 0.078, "cells": 128, "mean_from_the_stack_with_no_layer": -0.338}, "r2SCAN": {"vacuum_step_hafnia_less_silica_eV": -0.674, "slab_gap_eV": 3.968, "highest_filled_state_shares": {"Si": 0.02, "O": 0.94, "Hf": 0.01, "Sr": 0.01, "Zr": 0.02}, "lowest_empty_state_shares": {"Si": 0.0, "O": 0.41, "Hf": 0.59, "Sr": 0.0, "Zr": 0.0}, "threshold_shift_V": 0.053, "largest_force_left_eV_per_angstrom": 0.091, "dopants": {"Sr": {"effective_coordination_number": 5.0, "oxygen_bond_angstrom": 2.479, "share_of_its_oxygens_on_Si": 0.5, "share_of_its_oxygens_on_Hf": 0.5}, "Zr": {"effective_coordination_number": 5.29, "oxygen_bond_angstrom": 2.06, "share_of_its_oxygens_on_Si": 0.2, "share_of_its_oxygens_on_Hf": 0.75}}, "Si_O_Si_bridges": 43, "oxygens_on_one_Si": 10, "O_O_bonds": 0}, "structure_from_the_learned_potentials": {"cell_angstrom": [10.5, 10.5, 29.0], "elements": "Si O O Si Si O O O O Si O O O Si O Si O Si O O O O Si O Si Si Si Si O O Si O O O Si Si Si Si O O O O Si O O O Si O O O O O O O O Si O O O O O O O O O Si O Si O Si O Si O O O Hf O O Hf O Hf Hf Hf O O Hf Hf O Hf O O O Hf O Hf O O O O O Hf Hf O O Hf O Hf O O O O O O Hf Hf O O Hf O O O O O Hf O Hf O O O Hf O Hf O O O Hf Hf O O Hf O O O O Sr O Zr O O O O O Zr Sr Zr Sr O O O O Sr O Zr O", "tags": "01111010111010101101110001110011001101001000010100111111110111100010000121221121212121122221121111212221221111211112212212112222221221121211212111111111111111111111", "positions_angstrom": [[6.169, 8.598, 8.392], [0.077, 0.727, 12.14], [9.768, 3.176, 9.602], [9.089, 0.374, 11.547], [8.493, 5.043, 13.197], [3.147, 6.063, 6.633], [1.7, 7.412, 11.363], [7.966, 6.501, 5.889], [5.463, 8.059, 9.74], [8.035, 7.854, 11.97], [0.626, 4.194, 18.66], [3.481, 0.656, 8.052], [7.629, 6.38, 15.974], [1.668, 5.991, 7.323], [6.479, 8.226, 12.24], [1.436, 3.488, 6.024], [2.436, 0.12, 15.949], [1.246, 1.811, 12.47], [7.749, 8.847, 8.583], [2.606, 5.164, 12.283], [4.901, 1.347, 10.092], [3.123, 7.408, 13.602], [9.06, 3.06, 6.369], [9.16, 4.525, 7.014], [2.323, 1.757, 8.24], [10.155, 4.061, 10.902], [4.202, 4.958, 12.39], [0.896, 6.935, 10.06], [2.502, 4.258, 5.01], [5.231, 5.897, 5.233], [8.857, 7.871, 9.263], [8.808, 4.414, 11.751], [0.892, 1.212, 8.762], [1.892, 6.64, 8.803], [5.166, 7.826, 11.306], [1.355, 1.26, 15.544], [6.396, 6.218, 6.377], [3.321, 9.048, 13.253], [6.425, 4.864, 7.314], [9.197, 1.808, 7.403], [8.419, 6.725, 13.088], [5.918, 7.503, 7.232], [6.14, 3.351, 6.737], [2.119, 2.193, 6.688], [5.834, 2.175, 7.806], [2.898, 2.84, 9.345], [3.899, 4.96, 5.66], [4.056, 8.883, 11.768], [10.445, 3.09, 5.429], [4.702, 3.563, 5.988], [7.149, 4.416, 13.857], [2.701, 1.624, 11.704], [0.214, 5.504, 10.42], [0.661, 3.221, 11.846], [4.925, 6.235, 11.64], [3.722, 2.356, 10.674], [4.501, 3.546, 11.536], [9.154, 0.624, 9.902], [7.493, 2.953, 5.854], [4.562, 4.824, 13.956], [8.116, 7.176, 10.523], [10.375, 8.201, 9.764], [1.522, 1.991, 14.063], [9.209, 6.753, 8.22], [0.376, 6.528, 6.402], [5.028, 0.92, 8.471], [7.901, 1.111, 12.239], [9.854, 1.72, 8.885], [5.696, 10.062, 7.971], [9.309, 6.097, 6.772], [1.32, 4.409, 7.383], [2.001, 6.598, 12.737], [7.402, 10.26, 22.172], [7.404, 10.366, 18.362], [2.148, 2.524, 23.937], [5.652, 3.896, 22.462], [9.098, 10.119, 20.528], [4.463, 6.754, 16.438], [3.904, 6.479, 23.565], [5.407, 6.894, 19.542], [2.152, 3.894, 22.464], [7.751, 4.377, 15.904], [9.151, 9.146, 22.465], [4.082, 9.666, 18.279], [5.654, 5.334, 23.988], [7.3, 0.686, 20.172], [0.598, 5.681, 20.007], [7.4, 7.734, 21.98], [0.404, 6.481, 23.565], [0.399, 7.733, 21.98], [9.151, 7.775, 23.938], [5.687, 4.4, 20.333], [6.011, 8.714, 18.46], [5.653, 0.084, 23.987], [2.321, 3.08, 18.334], [1.424, 2.376, 16.715], [5.431, 1.616, 20.064], [3.939, 4.486, 18.33], [2.149, 7.774, 23.94], [7.682, 7.521, 18.781], [2.151, 9.145, 22.466], [7.403, 6.481, 23.564], [3.896, 7.733, 21.981], [5.758, 9.631, 20.334], [0.402, 1.231, 23.562], [0.402, 10.258, 22.174], [0.436, 0.219, 19.904], [8.489, 2.547, 16.704], [0.144, 9.807, 18.175], [9.916, 1.62, 18.793], [0.398, 2.482, 21.978], [5.9, 9.203, 16.556], [8.774, 9.062, 16.312], [5.717, 3.151, 18.604], [7.247, 5.878, 19.919], [9.152, 0.084, 23.988], [3.895, 2.482, 21.979], [4.228, 4.962, 15.999], [0.403, 5.01, 22.175], [2.152, 0.083, 23.989], [2.082, 1.546, 19.602], [5.649, 2.526, 23.933], [2.313, 4.251, 20.414], [3.875, 5.667, 20.044], [2.154, 5.333, 23.99], [3.902, 1.232, 23.563], [9.149, 2.526, 23.934], [3.902, 5.009, 22.174], [5.649, 7.775, 23.936], [9.152, 3.896, 22.462], [5.86, 3.859, 16.554], [7.402, 1.232, 23.561], [3.901, 10.258, 22.175], [7.542, 2.468, 19.25], [2.264, 4.765, 16.111], [5.651, 9.146, 22.464], [3.816, 0.427, 19.776], [7.397, 2.485, 21.978], [7.369, 4.766, 18.308], [9.175, 0.356, 17.181], [9.153, 5.334, 23.988], [9.109, 4.758, 20.328], [7.403, 5.011, 22.172], [2.313, 6.739, 19.624], [6.124, 2.19, 13.189], [8.956, 9.201, 12.022], [4.495, 0.138, 16.11], [9.54, 5.0, 16.869], [0.377, 7.261, 16.134], [10.255, 6.94, 18.827], [9.486, 4.54, 14.376], [10.368, 0.59, 15.55], [9.187, 3.481, 18.435], [2.019, 8.282, 17.784], [0.535, 5.409, 15.465], [10.439, 8.974, 14.239], [4.443, 9.556, 14.293], [1.923, 9.745, 13.27], [4.108, 1.886, 17.983], [5.365, 1.545, 15.276], [5.968, 7.667, 14.778], [2.153, 9.622, 20.351], [9.032, 7.271, 17.193], [0.704, 6.405, 13.637]]}, "structure_after_r2SCAN": {"cell_angstrom": [10.5, 10.5, 29.0], "elements": "Si O O Si Si O O O O Si O O O Si O Si O Si O O O O Si O Si Si Si Si O O Si O O O Si Si Si Si O O O O Si O O O Si O O O O O O O O Si O O O O O O O O O Si O Si O Si O Si O O O Hf O O Hf O Hf Hf Hf O O Hf Hf O Hf O O O Hf O Hf O O O O O Hf Hf O O Hf O Hf O O O O O O Hf Hf O O Hf O O O O O Hf O Hf O O O Hf O Hf O O O Hf Hf O O Hf O O O O Sr O Zr O O O O O Zr Sr Zr Sr O O O O Sr O Zr O", "tags": "01111010111010101101110001110011001101001000010100111111110111100010000121221121212121122221121111212221221111211112212212112222221221121211212111111111111111111111", "positions_angstrom": [[6.169, 8.598, 8.392], [0.116, 0.844, 12.125], [9.778, 3.188, 9.605], [9.125, 0.469, 11.551], [8.585, 5.187, 13.198], [3.147, 6.063, 6.633], [1.694, 7.523, 11.319], [7.966, 6.501, 5.889], [5.474, 8.051, 9.728], [8.107, 7.955, 11.944], [0.75, 4.489, 18.648], [3.481, 0.656, 8.052], [7.791, 6.634, 15.929], [1.668, 5.991, 7.323], [6.549, 8.326, 12.191], [1.436, 3.488, 6.024], [2.541, 0.322, 15.904], [1.305, 1.92, 12.439], [7.749, 8.847, 8.583], [2.664, 5.29, 12.161], [4.918, 1.365, 10.075], [3.145, 7.516, 13.549], [9.06, 3.06, 6.369], [9.16, 4.525, 7.014], [2.323, 1.757, 8.24], [10.173, 4.119, 10.879], [4.236, 5.009, 12.315], [0.897, 6.996, 10.035], [2.502, 4.258, 5.01], [5.231, 5.897, 5.233], [8.88, 7.898, 9.238], [8.852, 4.479, 11.775], [0.892, 1.212, 8.762], [1.892, 6.64, 8.803], [5.223, 7.884, 11.304], [1.444, 1.444, 15.494], [6.396, 6.218, 6.377], [3.384, 9.15, 13.216], [6.425, 4.864, 7.314], [9.197, 1.808, 7.403], [8.529, 6.861, 13.069], [5.918, 7.503, 7.232], [6.14, 3.351, 6.737], [2.119, 2.193, 6.688], [5.834, 2.175, 7.806], [2.925, 2.868, 9.295], [3.899, 4.96, 5.66], [4.116, 8.952, 11.736], [10.445, 3.09, 5.429], [4.702, 3.563, 5.988], [7.213, 4.646, 13.872], [2.741, 1.698, 11.659], [0.202, 5.573, 10.398], [0.727, 3.325, 11.806], [5.025, 6.296, 11.664], [3.76, 2.406, 10.627], [4.546, 3.627, 11.426], [9.149, 0.642, 9.899], [7.493, 2.953, 5.854], [4.553, 4.744, 13.868], [8.18, 7.224, 10.527], [10.397, 8.265, 9.691], [1.643, 2.159, 14.012], [9.209, 6.753, 8.22], [0.376, 6.528, 6.402], [5.028, 0.92, 8.471], [7.947, 1.216, 12.247], [9.854, 1.72, 8.885], [5.696, 10.062, 7.971], [9.309, 6.097, 6.772], [1.32, 4.409, 7.383], [2.046, 6.7, 12.671], [7.559, 10.712, 22.116], [7.547, 10.708, 18.282], [2.305, 2.976, 23.881], [5.809, 4.348, 22.406], [9.243, 10.414, 20.447], [4.508, 6.886, 16.143], [4.061, 6.931, 23.509], [5.552, 7.248, 19.437], [2.309, 4.346, 22.408], [7.865, 4.629, 15.904], [9.308, 9.598, 22.409], [4.252, 10.01, 18.203], [5.812, 5.786, 23.932], [7.467, 1.039, 20.096], [0.766, 6.032, 19.936], [7.557, 8.186, 21.924], [0.561, 6.933, 23.509], [0.556, 8.185, 21.924], [9.309, 8.228, 23.882], [5.828, 4.776, 20.277], [6.19, 9.042, 18.456], [5.811, 0.536, 23.931], [2.426, 3.419, 18.186], [1.446, 2.532, 16.69], [5.568, 1.957, 20.012], [4.083, 4.814, 18.256], [2.306, 8.226, 23.884], [7.86, 7.833, 18.733], [2.308, 9.597, 22.41], [7.561, 6.933, 23.508], [4.054, 8.185, 21.925], [5.931, 10.002, 20.282], [0.559, 1.684, 23.506], [0.559, 10.711, 22.118], [0.585, 0.559, 19.844], [8.654, 2.823, 16.682], [0.325, 10.176, 18.096], [9.966, 1.921, 18.812], [0.555, 2.934, 21.922], [6.02, 9.344, 16.522], [8.921, 9.336, 16.292], [5.818, 3.478, 18.574], [7.392, 6.2, 19.843], [9.309, 0.536, 23.932], [4.052, 2.934, 21.923], [4.313, 5.074, 15.908], [0.561, 5.462, 22.119], [2.31, 0.535, 23.933], [2.18, 1.922, 19.521], [5.806, 2.978, 23.877], [2.463, 4.664, 20.362], [4.017, 6.019, 19.958], [2.312, 5.785, 23.934], [4.059, 1.684, 23.507], [9.306, 2.978, 23.878], [4.059, 5.461, 22.118], [5.807, 8.227, 23.88], [9.309, 4.348, 22.406], [5.98, 4.074, 16.504], [7.56, 1.684, 23.505], [4.058, 10.71, 22.119], [7.646, 2.83, 19.205], [2.347, 4.86, 16.202], [5.808, 9.598, 22.408], [3.932, 0.81, 19.674], [7.554, 2.937, 21.922], [7.497, 5.087, 18.227], [9.315, 0.667, 17.126], [9.31, 5.786, 23.932], [9.249, 5.147, 20.253], [7.56, 5.463, 22.116], [2.472, 7.102, 19.524], [6.223, 2.414, 13.193], [9.011, 9.306, 12.003], [4.615, 0.267, 16.038], [9.68, 5.272, 16.854], [0.522, 7.471, 16.03], [10.46, 7.28, 18.719], [9.57, 4.699, 14.389], [10.456, 0.795, 15.437], [9.314, 3.792, 18.418], [2.13, 8.607, 17.675], [0.651, 5.586, 15.454], [10.515, 9.152, 14.188], [4.514, 9.664, 14.249], [2.008, 9.886, 13.226], [4.197, 2.231, 17.946], [5.537, 1.666, 15.256], [6.137, 7.856, 14.733], [2.321, 10.007, 20.286], [9.183, 7.55, 17.135], [0.765, 6.463, 13.574]]}, "run_times": ["melt and quench of 2 cells with the learned potential PET-MAD, 64 runs (164 atoms): 3,184 to 4,962 s each on 4 vCPUs (AMD EPYC, Intel Xeon).", "r²SCAN relaxation, 128 runs (164 atoms): 120 to 1,260 s each on 16 vCPUs (AMD EPYC, Intel Xeon).", "HSE06 single point, 4 runs (164 atoms): 461 to 1,024 s each on 16 vCPUs (AMD EPYC, Intel Xeon)."]}